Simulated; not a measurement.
{"formula": "Mo3Rh5", "space_group": "Cmmm", "property": "plasma frequency and Fermi velocity", "method": {"name": "r²SCAN", "program": "The DFT code and BoltzTraP2 26.3.1", "known_error": "In our tests on 28 metals, its plasma frequencies missed the measured ones by 13% in the median and were mostly too high, most of all in the magnets Fe and FeSn, at 1.7 and 2.6 times the measured."}, "notes": ["BoltzTraP2 interpolated the bands from 1944 irreducible k-points. The sums over the Fermi surface are at 300 K, without spin–orbit coupling. The plasma frequency is Drude's, unscreened. All electrons are taken to have one mean free path λ, which isn't calculated. Correlations that make electrons heavier are left out."], "structure": {"cell": {"a": 7.678, "b": 7.768, "c": 3.833}, "sites": [["Mo", "2a", 0, 0, 0], ["Mo", "4h", 0.251, 0, 0.5], ["Rh", "2b", 0.5, 0, 0], ["Rh", "4e", 0.25, 0.25, 0], ["Rh", "4j", 0, 0.2469, 0.5]], "relaxed_in": "r²SCAN", "starting_structure": "a calculated one from the Alexandria database"}, "values": {"plasma_frequency_eV": 4.84, "rms_fermi_velocity_1e5_m_per_s": 4.07, "resistivity_times_mean_free_path_1e-16_ohm_m2": 9.47, "lowest_plasma_frequency_eV": 4.66, "highest_plasma_frequency_eV": 4.95, "resistivity_times_mean_free_path_along_best_axis_1e-16_ohm_m2": 9.12, "resistivity_times_mean_free_path_along_worst_axis_1e-16_ohm_m2": 10.1}, "ground_state": {"method": "r²SCAN", "program": "dft", "energy_above_hull_meV_per_atom": 71, "magnetic_order": "none"}, "notes_on_the_results": {"notes": ["The plasma frequency is 4.95 eV along a, 4.92 along b and 4.66 along c, with a root mean square of 4.84. On their own k-mesh, these sums have 0.77 states per eV and atom at the Fermi level.", "The resistivity times λ is 9.12 × 10⁻¹⁶ Ω m² along a, 9.27 along b and 10.1 along c, with a harmonic mean of 9.47."]}, "run_times": {"this_property": ["r²SCAN single point with band energies (8 atoms, 350 k-points, bands at 124 k-points): 17 s on 4 vCPUs (Intel Xeon).", "r²SCAN single point with band energies, 7 runs (8 atoms, 350 k-points): from 9 s (bands at 320 k-points) to 27 s (bands at 972 k-points) on 16 vCPUs, summing to 2.1 min.", "BoltzTraP2, band interpolation and Boltzmann transport, 4 runs (8 atoms, 11 bands): from 5 s (124 irreducible k-points) to 27 s (1,944 irreducible k-points) on 4 vCPUs (Intel Xeon), summing to 46 s.", "Together these used 38 vCPU-minutes."]}}